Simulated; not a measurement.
{"formula": "Cd4Se3S", "space_group": "Pmn2_1", "property": "point defect", "of": {"defect": "N on S's site"}, "method": {"name": "r²SCAN+rVV10 supercell at one k-point, searched from several starting structures in PBEsol, corrected for its size, and set against HSE06's band edges", "program": "VASP 6.6.1, with our DFT code for the band edges and the permittivity, and pydefect 0.10.1 for the correction", "known_error": "Twenty-four acceptors' levels were 0.26 eV from measured ones on average, and mostly too deep, and localised holes were up to 0.8 eV too deep; formation energies were 0.5 eV off for Schottky and Frenkel pairs, nearly all in halides, and a like calculation of neutral oxygen vacancies was 0.8 eV off."}, "notes": ["Charges from +1 to −1 were calculated, in a supercell of 48 atoms whose images lie 10.2 Å apart. There, at one mean-value k-point, away from Γ, VASP relaxed seven defect structures with PBEsol, and then, with r²SCAN+rVV10, the best at each charge that the defect held. A relaxation stops, often at its first step in the second functional, once it is predicted to gain under 4 meV more in the first or 8 meV in the second, and that gain is counted. One that runs out of steps may have up to 50 meV left. The size correction (after Kumagai and Oba) uses a static permittivity of 9.2 to 9.8 by axis.", "N₂ is taken as no richer than at 1000 K and 1 bar, and all else is at 0 K.", "Only the nearest neighbours are listed, so longer bonds may be left out.", "The remaining notes are on the crystal's structure and ground state.", "The gap in r²SCAN+rVV10 is typically 20 to 30% too narrow, by our tests."], "caution": "Some of these results are doubtful; see the notes after them.", "values": {"host_band_gap_eV": 1.72, "stable_charges": [0, -1], "further_charges_may_be_stable": true, "transition_levels": [{"charges": "0/-1", "above_valence_band_eV": 0.45, "below_conduction_band_eV": 1.28}], "formation_energy_with_fermi_level_at_valence_band_top_eV": {"0": 3.27, "-1": 3.72}, "formation_energy_with_fermi_level_in_mid_gap_eV": 2.86, "growth_for_these_energies": {"favours_the_defect": "most", "chemical_potentials_from_elements_at_0_K_eV": {"N": -1.03, "S": -1.57}, "in_equilibrium_with": ["elemental Cd", "N₂ gas at 1000 K and 1 bar", "solid CdSe from the Materials Project"]}, "unpaired_electrons": {"0": 1, "-1": 0}}, "structure": {"cell": {"a": 8.544, "b": 7.399, "c": 6.966}, "sites": [["Cd", "2a", 0, 0.1551, 0], ["Cd", "2a", 0, 0.83, 0.4846], ["Cd", "4b", 0.2437, 0.6707, 0.0009], ["Se", "2a", 0, 0.1633, 0.6203], ["Se", "4b", 0.2491, 0.3324, 0.1211], ["S", "2a", 0, 0.8316, 0.1202]], "relaxed_in": "r²SCAN+rVV10", "starting_structure": "a calculated one from the Alexandria database"}, "ground_state": {"method": "r²SCAN+rVV10", "program": "our DFT code", "energy_above_hull_meV_per_atom": 2, "magnetic_order": "none"}, "notes_on_the_results": {"notes": ["Aligned by the mean electrostatic potential, HSE06's valence-band top lies 0.29 eV below r²SCAN+rVV10's, and its conduction-band bottom 0.24 eV above r²SCAN+rVV10's, whose gap is 1.19 eV with the supercell's settings. Unless it is said below, a deep level stays put while those edges move, so its depth changes by that edge's shift.", "At the level (0/−1) the hole is localised on a single N (one with 4 Cd neighbours), though it is at the point of spreading. Its energy is taken from the orbital that it empties, in the distorted cell with that orbital filled, since r²SCAN would spread it out, and moves with the valence-band top from r²SCAN to HSE06. In our tests holes that spread this far over their neighbours came out 0.2 to 0.3 eV too deep in a cell of the usual size. It isn't known whether the defect can turn positive, since no starting structure put a second hole into the first one's distortion.", "At a charge of −1, it has 4 Cd at 2.17 Å, where S had 4 Cd at 2.54 Å. At a charge of 0 the defect has the localised hole. 29% of its orbital is on one N, with 15% in all on two Se nearby. The N's 4 bonds to Cd, of 2.17 Å, lengthen by between 0.02 and 0.05 Å.", "These energies put the crystal 2 meV per atom above its competing phases of other formulas, which is within the functional's error, so it is taken as level with them, which narrows the chemical potentials' range or fixes them.", "The following capture's numbers are only for information, and aren't settled, since the carrier is loosely trapped, and in GaN such a one's emission came out 0.8 eV too low. At a charge of 0 the defect can capture an electron from the conduction-band bottom, which frees 1.28 eV. The atoms then move, by 2.5 amu^½ Å in mass-weighted distance, and give 0.18 eV to phonons, so the emission peaks at 1.10 eV. Of that relaxation, 0.09 eV is the correction for the cell's size, mostly for the ions' polarisation beyond it. The motion and its forces are only those within the cell. By the forces that set off that motion, the phonons' mean energy is 24 meV, and so the Huang–Rhys factor is 7.3. That makes the band 0.16 eV wide at half its height in the cold, and 0.23 eV at 300 K. The two states' parabolas cross 1.7 eV up, which is the classical barrier to capture without light. Any error in HSE06's gap passes into these energies."]}, "run_times": {"this_property": ["Our DFT code, r²SCAN single point, 2 runs (16 atoms): 14 s (24 k-points) and 53 s (96 k-points) on 4 vCPUs (AMD EPYC).", "Our DFT code, r²SCAN single point with band energies (16 atoms, 24 k-points, bands at 54 k-points): 22 s on 16 vCPUs (AMD EPYC).", "Our DFT code, r²SCAN single point with band energies, 2 runs (16 atoms, bands at 4 k-points): 22 s (24 k-points) and 43 s (54 k-points) on 4 vCPUs (AMD EPYC).", "Our DFT code, HSE06 single point (16 atoms, 36 k-points): 3.8 min on 16 vCPUs (AMD EPYC).", "Our DFT code, r²SCAN DFPT Γ-point phonons, permittivity and Born charges with their ground state (16 atoms, 54 k-points, 250-point k-mesh for the density and further k-points of its own for the field's response): 6.5 min on 16 vCPUs (AMD EPYC).", "pydefect, finite-size charge corrections, 11 runs: 2 to 3 s each on 4 vCPUs (AMD EPYC), summing to 24 s.", "Its runs, timed or not, include those on the perfect crystal, and any on an element, but not those behind its hull of competing phases."]}}